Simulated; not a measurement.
{"formula": "C10H10N4O4S2", "space_group": "P2_1/c", "property": "orbital make-up of the electronic states", "method": {"name": "r²SCAN+rVV10, with Löwdin's projections of the states", "program": "our DFT code", "known_error": "In our tests on 61 crystals, our DFT code and VASP agreed within 0.05 eV on a centre and 1 point on a share nine times in ten, but another choice of orbitals often changes a share by 10 to 60% of itself, and typically moves a centre by 0.1 eV, or by 0.3 for an early metal's d and 0.7 for a metal's p."}, "notes": ["Our DFT code projects the states on free atoms' orbitals, made orthogonal by Löwdin's method, and our own script averages over energy, so counts and shares are approximate.", "A shell's centre is the mean energy of the middle 80% of its filled states, over all its element's atoms, and its marks are the means around their 10% and 90% points. Its count includes its share of the bonds, so a formally empty shell has one too.", "Energies are from the valence-band top, and states are counted down to −12 eV. A shell may have gaps between its marks, so its centre is a mean and needn't be a level. Weight in a distant band can pull a mark far out, and the centre too.", "The shares of the highest filled and the lowest empty state are means over any states that are degenerate with them. Those within 0.3 eV can differ, since a flatter band nearby can outweigh that state.", "The rest of the states lies in shells that aren't named, such as most elements' outer s, or in no orbital, as between the atoms.", "The remaining notes are on the crystal's structure and ground state.", "In a crystal of molecules, the gap in r²SCAN+rVV10 was typically 35 to 45% narrower than by G₀W₀ in our tests."], "caution": "Some of these results are doubtful; see the notes after them.", "structure": {"cell": {"a": 5.262, "b": 7.823, "c": 14.112, "beta": 98.82}, "sites": [["C", "4e", 0.0193, 0.0149, 0.4513], ["C", "4e", 0.0994, 0.0312, 0.9813], ["C", "4e", 0.1127, 0.6249, 0.1122], ["C", "4e", 0.237, 0.5243, 0.8252], ["C", "4e", 0.3079, 0.135, 0.0369], ["H", "4e", 0.1138, 0.0109, 0.9063], ["H", "4e", 0.2703, 0.707, 0.1012], ["H", "4e", 0.3452, 0.6612, 0.9531], ["H", "4e", 0.4192, 0.5368, 0.7109], ["H", "4e", 0.4745, 0.1866, 0.6923], ["O", "4e", 0.3279, 0.1406, 0.1274], ["O", "4e", 0.4532, 0.215, 0.9887], ["N", "4e", 0.2144, 0.5702, 0.9146], ["N", "4e", 0.4047, 0.5919, 0.7754], ["S", "4e", 0.0099, 0.1284, 0.2812]], "relaxed_in": "r²SCAN+rVV10", "starting_structure": "a measured one from the Crystallography Open Database"}, "values": {"filled_shells": {"C 2p": {"electrons_per_atom": 2.5, "centre_eV": -5.88, "lower_mark_eV": -10.4, "upper_mark_eV": -1.5}, "H 1s": {"electrons_per_atom": 0.6, "centre_eV": -7.84, "lower_mark_eV": -11.0, "upper_mark_eV": -4.5}, "O 2p": {"electrons_per_atom": 4.7, "centre_eV": -3.35, "lower_mark_eV": -7.5, "upper_mark_eV": -1.2}, "N 2p": {"electrons_per_atom": 3.9, "centre_eV": -6.55, "lower_mark_eV": -10.8, "upper_mark_eV": -1.5}, "S 3p": {"electrons_per_atom": 3.8, "centre_eV": -4.25, "lower_mark_eV": -8.3, "upper_mark_eV": -1.6}}, "shares_within_0.3_eV_of_the_valence_band_top_percent": {"C 2p": 57, "S 3p": 20, "N 2p": 19, "O 2p": 2, "the rest": 2}, "shares_within_0.3_eV_of_the_conduction_band_bottom_percent": {"C 2p": 71, "O 2p": 21, "S 3p": 2, "N 2p": 1, "H 1s": 1, "the rest": 5}, "shares_of_the_highest_filled_state_percent": {"C 2p": 58, "N 2p": 21, "S 3p": 17, "O 2p": 1, "the rest": 2}, "shares_of_the_lowest_empty_state_percent": {"C 2p": 72, "O 2p": 20, "S 3p": 2, "N 2p": 1, "H 1s": 1, "the rest": 5}}, "ground_state": {"method": "r²SCAN+rVV10", "program": "our DFT code", "energy_above_hull_meV_per_atom": 183, "magnetic_order": "none"}, "notes_on_the_results": {"notes": ["What a shell has below the lowest energy that is counted, as in the 2s bands of N, O and F, is left out, so its count can be short. That limit may run through a band here, so the marks and centres of C 2p, H 1s and N 2p may depend on it."]}, "run_times": {"this_property": ["Our DFT code, r²SCAN+rVV10 single point with density of states (60 atoms, 60 k-points, 308-point k-mesh for the density of states): 92 s on 16 vCPUs (AMD EPYC)."]}}